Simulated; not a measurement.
{"formula": "VCrPt14", "space_group": "P4/mmm", "property": "orbital make-up of the electronic states", "method": {"name": "r²SCAN, with Löwdin's projections of the states", "program": "our DFT code", "known_error": "In our tests on 61 crystals, our DFT code and VASP agreed within 0.05 eV on a centre and 1 point on a share nine times in ten, but another choice of orbitals often changes a share by 10 to 60% of itself, and typically moves a centre by 0.1 eV, or by 0.3 for an early metal's d and 0.7 for a metal's p."}, "notes": ["Our DFT code projects the states on free atoms' orbitals, made orthogonal by Löwdin's method, and our own script averages over energy, so counts and shares are approximate.", "A shell's centre is the mean energy of the middle 80% of its filled states, over all its element's atoms, and its marks are the means around their 10% and 90% points. Its count includes its share of the bonds, so a formally empty shell has one too.", "Energies are from the Fermi level, and states are counted down to −12 eV, or −17 for V 3d and Cr 3d. A shell may have gaps between its marks, so its centre is a mean and needn't be a level. Weight in a distant band can pull a mark far out, and the centre too.", "Densities of states are of both spins, and are converged to about 5%, except beside narrow peaks and in dips. Those at the Fermi level are averaged over about 0.1 eV, so beside a steep edge they take in its tail.", "The rest of the states lies in shells that aren't named, such as most elements' outer s, or in no orbital, as between the atoms. Most metals' empty p shells aren't projected on, so their neighbours' counts and shares take in part of that weight.", "These states are calculated without spin–orbit coupling, which would split Pt 5d.", "The remaining notes are on the crystal's structure and ground state.", "r²SCAN puts the magnetic metals Cr, Fe and Co too low in energy beside many of their compounds, so one that has been made can seem unstable, most of all where that element is among its competing phases.", "r²SCAN can give a metal moments that are too large, or that the real one lacks, and can choose the wrong order."], "caution": "The crystal's structure or ground state is in some doubt; see the notes after the results.", "structure": {"cell": {"a": 5.519, "c": 7.886}, "sites": [["V", "1a", 0, 0, 0], ["Cr", "1c", 0.5, 0.5, 0], ["Pt", "1b", 0, 0, 0.5], ["Pt", "1d", 0.5, 0.5, 0.5], ["Pt", "2e", 0, 0.5, 0.5], ["Pt", "2f", 0, 0.5, 0], ["Pt", "8r", 0.2492, 0.2492, 0.2408]], "relaxed_in": "r²SCAN", "starting_structure": "a calculated one from the Alexandria database"}, "values": {"filled_shells": {"V 3d": {"electrons_per_atom": 3.7, "centre_eV": -2.45, "lower_mark_eV": -5.8, "upper_mark_eV": -0.3}, "Cr 3d": {"electrons_per_atom": 4.9, "centre_eV": -2.27, "lower_mark_eV": -5.5, "upper_mark_eV": -0.4}, "Pt 5d": {"electrons_per_atom": 8.9, "centre_eV": -3.55, "lower_mark_eV": -6.2, "upper_mark_eV": -0.8}}, "states_at_the_fermi_level_per_eV_per_atom": 1.16, "mean_states_per_eV_per_atom_in_ranges_from_the_fermi_level": {"−1.5 to 0 eV": 1.14, "−0.3 to 0 eV": 1.22, "0 to 0.3 eV": 0.96, "0 to 1.5 eV": 0.66}, "shares_at_the_fermi_level_percent": {"Pt 5d": 82, "V 3d": 7, "Cr 3d": 6, "the rest": 5}, "states_at_the_fermi_level_per_eV_per_atom_of_its_element": {"V 3d": 1.29, "Cr 3d": 1.1, "Pt 5d": 1.08}}, "ground_state": {"method": "r²SCAN", "program": "our DFT code", "energy_above_hull_meV_per_atom": 15, "magnetic_order": "antiferromagnetic", "kind_of_order_is_decided_in_this_method": false}, "notes_on_the_results": {"notes": ["Within 1.5 eV of the Fermi level the density of states, per eV and atom and averaged over about 0.1 eV, is highest (1.26) at −0.10 eV. Within 1.5 eV of the Fermi level it is lowest (0.43) at +1.35 eV.", "The remaining notes are on the crystal's structure and ground state.", "The magnetic order is undecided, since the lowest states are too close to rank with confidence."]}, "run_times": {"this_property": ["Our DFT code, r²SCAN single point with density of states, 2 runs (32 atoms, 720-point k-mesh for the density of states, spin-polarised): 6.3 min (147 k-points) and 8.4 min (400 k-points) on 16 vCPUs (Intel Xeon)."]}}